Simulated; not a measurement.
{"formula": "YMg2ZnSn2", "space_group": "Pmc2_1", "property": "relaxed structure and formation energy", "method": {"name": "r²SCAN", "program": "dft", "known_error": "On alloys and other crystals with few anions or none in our tests, it missed measured formation enthalpies by 0.05 eV per atom and volumes by 1.5% on average. Its competing phases and elements may have used any of our builds. Put on one zero, their energies agreed within 0.13 meV per atom in nine of ten, but about one magnetic run in fifty ended in another state."}, "notes": ["The values with spin–orbit coupling rest on a further run, with no atom moved. All the others leave it out.", "The hull is built from a list of measured and predicted phases of these elements, in the same method. Most of those were relaxed by a learned potential and then loosely by DFT, which in a few left the potential's cell as it was.", "In our tests the cohesive energies of 22 transition metals missed by 0.4 eV per atom on average, and a compound carries its elements' errors in proportion.", "The states at the Fermi level are averaged over about 0.1 eV.", "A label such as Mg1 counts that element's sites, in the structure's order.", "Our list of phases has no other structure of this formula, so none was compared.", "r²SCAN puts grey tin, the reference for Sn, about 0.1 eV per atom too far below white tin, the metal (against the real difference in Mehl et al., arXiv:2010.07168). So a metal's formation energy can be about 0.1 eV too high for each Sn atom, as our fit to measured intermetallics also finds, with a wide scatter. That changes its energy above the hull only where elemental Sn is a competing phase."], "structure": {"cell": {"a": 4.429, "b": 8.635, "c": 7.34}, "sites": [["Y", "2a", 0, 0.0515, 0], ["Mg", "2a", 0, 0.3341, 0.3768], ["Mg", "2b", 0.5, 0.4292, 0.0571], ["Zn", "2b", 0.5, 0.1812, 0.6689], ["Sn", "2a", 0, 0.349, 0.7701], ["Sn", "2b", 0.5, 0.1365, 0.2829]], "relaxed_in": "r²SCAN", "before_relaxation": {"source": "a calculated one from the Alexandria database", "space_group": "Pmc2_1", "cell": {"a": 4.446, "b": 8.716, "c": 7.365}, "sites": [["Y", "2a", 0, 0.0549, 0], ["Mg", "2a", 0, 0.33, 0.3807], ["Mg", "2b", 0.5, 0.428, 0.0619], ["Zn", "2b", 0.5, 0.1817, 0.6731], ["Sn", "2a", 0, 0.3536, 0.7755], ["Sn", "2b", 0.5, 0.1337, 0.2846]]}}, "values": {"formation_energy_eV_per_atom": -0.355, "energy_above_hull_meV_per_atom": 118, "cohesive_energy_eV_per_atom": 2.94, "band_gap_eV": 0.0, "states_at_fermi_level_per_eV_per_atom": 0.37, "unenhanced_sommerfeld_coefficient_mJ_per_K2_per_mol_of_atoms": 0.87, "density_g_per_cm3": 5.21, "volume_Å3_per_atom": 23.39, "magnetic_order": "none", "formation_energy_with_spin_orbit_eV_per_atom": -0.356, "band_gap_with_spin_orbit_eV": 0.0, "states_at_fermi_level_with_spin_orbit_per_eV_per_atom": 0.37, "dimensions_of_bonding": 3, "is_polar": true, "nearest_neighbours_Å": {"Zn–Sn": 2.75, "Mg–Sn": 2.85, "Y–Sn": 3.07}, "neighbours": {"Y": "5 Sn (1 at 3.07, 2 at 3.12 and 2 at 3.17 Å), 4 Zn (2 at 3.24 and 2 at 3.47 Å), 2 Mg at 3.45 and 3.69 Å and 2 Y at 3.78 Å", "Mg1": "4 Sn (1 at 2.85, 2 at 2.88 and 1 at 2.89 Å), 4 Mg (2 at 3.29 and 2 at 3.33 Å), 2 Zn at 3.35 Å and 2 Y at 3.45 and 3.69 Å", "Mg2": "5 Sn (1 at 3.02, 2 at 3.13 and 2 at 3.32 Å), 4 Mg (2 at 3.29 and 2 at 3.33 Å) and 2 Zn at 3.46 and 3.56 Å", "Zn": "4 Sn (2 at 2.75, 1 at 2.86 and 1 at 2.87 Å), 4 Y (2 at 3.24 and 2 at 3.47 Å) and 4 Mg (2 at 3.35, 1 at 3.46 and 1 at 3.56 Å)", "Sn1": "2 Zn at 2.75 Å, 6 Mg at 2.85 to 3.32 Å and 1 Y at 3.07 Å", "Sn2": "2 Zn at 2.86 and 2.87 Å, 3 Mg (2 at 2.88 and 1 at 3.02 Å) and 4 Y (2 at 3.12 and 2 at 3.17 Å)"}, "lowest_mixture_of_other_formulas": [{"formula": "Mg2Sn", "space_group": "Fm-3m", "share_of_atoms": 0.5, "formation_energy_eV_per_atom": -0.26, "structure_is_from": "the Materials Project"}, {"formula": "YZnSn", "space_group": "P6_3/mmc", "share_of_atoms": 0.5, "formation_energy_eV_per_atom": -0.685, "structure_is_from": "the Materials Project"}], "energy_above_that_mixture_meV_per_atom": 118}, "notes_on_the_results": {"notes": ["DFT reaches this structure both by itself and after a learned potential has taken the relaxation's first steps. No distortion of lower symmetry was looked for, except any that an order of spins or orbitals brings, so the crystal may be unstable against one.", "The formation energy is relative to hcp Y (ferromagnetic in r²SCAN, unlike the real metal; the moments lower that metal by about 40 meV per Y atom), hcp Mg, hcp Zn and grey Sn.", "No lower state came from starting with parallel or opposed spins."]}, "run_times": {"relaxation_and_ground_state": ["The learned potential PET-MAD, first guess at the structure, which DFT may not use (12 atoms): 16 s on 4 vCPUs (AMD EPYC).", "r²SCAN single point, 8 runs (12 atoms): from 17 s (128 k-points, light settings) to 52 s (120 k-points, spin-polarised, light settings) on 4 vCPUs (Intel Xeon), summing to 4.3 min.", "r²SCAN single point, 6 runs: from 9 s (12 atoms, 320 k-points) to 25 s (24 atoms, 64 k-points, spin-polarised, light settings) on 16 vCPUs, summing to 93 s.", "r²SCAN relaxation, 2 runs (12 atoms, 144 k-points): 10 s (7 steps) and 22 s (8 steps) on 16 vCPUs (AMD EPYC).", "r²SCAN relaxation (12 atoms, 48 k-points, 7 steps): 84 s on 4 vCPUs (Intel Xeon).", "r²SCAN single point with band energies (12 atoms, 168 k-points, bands at 170 k-points): 11 s on 16 vCPUs (AMD EPYC).", "r²SCAN single point with density of states (12 atoms, 72 k-points, 576-point k-mesh for the density of states): 12 s on 16 vCPUs (AMD EPYC).", "r²SCAN+SOC single point with density of states (12 atoms, 72 k-points, 576-point k-mesh for the density of states): 48 s on 16 vCPUs (Intel Xeon).", "Together these used 76 vCPU-minutes."]}}